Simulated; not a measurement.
{"formula": "InRu2O6", "space_group": "P-3m1", "property": "altermagnetism and spin splitting", "method": {"name": "r²SCAN", "program": "dft", "known_error": "Its classing of a given order agreed with a second analysis for all 137 antiferromagnets in our tests, so it is as sure as the calculated order and structure."}, "notes": ["These values belong to the calculated collinear order, which may well not be the real one, and another order would have others.", "The remaining notes are on the crystal's structure and ground state.", "Without a U, r²SCAN can turn an insulating oxide or halide with moments into a metal.", "r²SCAN can give a metal moments that are too large, or that the real one lacks, and can choose the wrong order."], "caution": "The crystal's structure or ground state is in some doubt; see the notes after the results.", "values": {"is_altermagnet": false, "largest_spin_moment_within_a_sphere_μB": 0.64, "best_other_order_less_best_altermagnet_meV_per_magnetic_atom": -22}, "structure": {"cell": {"a": 8.752, "c": 4.908}, "sites": [["In", "1a", 0, 0, 0], ["In", "2d", "1/3", "2/3", 0.4813], ["Ru", "6g", 0.3581, 0, 0], ["O", "6i", 0.127, 0.873, 0.8086], ["O", "6i", 0.2228, 0.7772, 0.2052], ["O", "6i", 0.4492, 0.5508, 0.7385]], "relaxed_in": "r²SCAN", "starting_structure": "a calculated one from the Alexandria database"}, "ground_state": {"method": "r²SCAN", "program": "dft", "energy_above_hull_meV_per_atom": 78, "magnetic_order": "antiferromagnetic"}, "notes_on_the_results": {"notes": ["In the calculated order, spins are opposed in all of the Ru–Ru pairs at 2.48 Å and in all at 3.13 Å. The real crystal's pattern can be another.", "It isn't an altermagnet, since a translation takes one spin's atoms to the other's, which makes the two spins' bands the same at every k-point. Of the orders that were searched, the best altermagnet lies 22 meV per Ru higher. That compares the best order of each sort on the structure and k-points of the search's rougher runs, and so leaves out what each gains by relaxing.", "The remaining notes are on the crystal's structure and ground state.", "The ground state leaves out spin–orbit coupling, which is strong on Ru, and can change or remove the moments, and with them the order and any gap."]}}